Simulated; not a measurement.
{"formula": "Ta4CoNi", "space_group": "I422", "property": "plasma frequency and Fermi velocity", "method": {"name": "r²SCAN", "program": "The DFT code and BoltzTraP2 26.3.1", "known_error": "In our tests on 28 metals, its plasma frequencies missed the measured ones by 13% in the median and were mostly too high, most of all in the magnets Fe and FeSn, at 1.7 and 2.6 times the measured."}, "notes": ["BoltzTraP2 interpolated the bands from 511 irreducible k-points. The sums over the Fermi surface are at 300 K, without spin–orbit coupling. The plasma frequency is Drude's, unscreened. All electrons are taken to have one mean free path λ, which isn't calculated. Correlations that make electrons heavier are left out."], "values": {"plasma_frequency_eV": 3.52, "rms_fermi_velocity_1e5_m_per_s": 2.71, "resistivity_times_mean_free_path_1e-16_ohm_m2": 11.8, "lowest_plasma_frequency_eV": 3.44, "highest_plasma_frequency_eV": 3.66, "resistivity_times_mean_free_path_along_best_axis_1e-16_ohm_m2": 10.9, "resistivity_times_mean_free_path_along_worst_axis_1e-16_ohm_m2": 12.3}, "structure": {"cell": {"a": 6.134, "c": 4.902}, "sites": [["Ta", "8j", 0.1602, 0.6602, 0.25], ["Co", "2a", 0, 0, 0], ["Ni", "2b", 0, 0, 0.5]], "relaxed_in": "r²SCAN", "starting_structure": "a calculated one from the Materials Project"}, "ground_state": {"method": "r²SCAN", "program": "dft", "energy_above_hull_meV_per_atom": 0, "magnetic_order": "none"}, "notes_on_the_results": {"notes": ["The plasma frequency is 3.44 eV in the ab plane and 3.66 along c, with a root mean square of 3.52. On their own k-mesh, these sums have 0.99 states per eV and atom at the Fermi level.", "The resistivity times λ is 12.3 × 10⁻¹⁶ Ω m² in the ab plane and 10.9 along c, with a harmonic mean of 11.8."]}, "run_times": {"this_property": ["r²SCAN single point with band energies, 4 runs (6 atoms, 8×8×8 k-mesh): from 19 s (bands at 84 k-points) to 45 s (bands at 320 k-points) on 4 vCPUs (AMD EPYC), summing to 2.1 min.", "r²SCAN single point with band energies (6 atoms, 8×8×8 k-mesh, bands at 511 k-points): 10 s on 16 vCPUs (AMD EPYC).", "BoltzTraP2, band interpolation and Boltzmann transport, 3 runs (6 atoms, 5 bands): from 4 s (84 irreducible k-points) to 5 s (511 irreducible k-points) on 4 vCPUs (AMD EPYC), summing to 14 s.", "Together these used 12 vCPU-minutes."]}}